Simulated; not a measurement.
{"formula": "Mg2CdZnO4", "space_group": "I-42m", "property": "point defect", "of": {"defect": "O vacancy"}, "method": {"name": "DD-RSH-CAM supercell at one k-point, with the atoms held where r²SCAN left them after a search in PBEsol, and corrected for its size", "program": "VASP 6.6.1, with our DFT code for the band gap and the permittivities, and pydefect 0.10.1 for the correction", "known_error": "Seven anion vacancies' levels were 0.2 eV from measured ones on average."}, "notes": ["Charges from +2 to 0 were calculated, in a supercell of 80 atoms whose images lie 10.4 Å apart. There, at one mean-value k-point, away from Γ, VASP relaxed seven defect structures with PBEsol, and then, with r²SCAN, the best at each charge that the defect held. A relaxation stops, often at its first step in the second functional, once it is predicted to gain under 4 meV more in the first or 8 meV in the second, and that gain is counted. One that runs out of steps may have up to 50 meV left. The size correction (after Kumagai and Oba) uses a static permittivity of 7.2 to 7.5 by axis.", "In our tests on nine oxides of Zn, Cd or main-group metals, DD-RSH-CAM's gap was always wider than the measured one, by 0.7 eV on average. So this gap may be too wide, and levels may lie nearer one edge or both than is given.", "The remaining notes are on the crystal's structure and ground state.", "The gap of an oxide of Zn, Cd, In or tetravalent Sn in r²SCAN is often half the real one."], "caution": "Some of these results are doubtful; see the notes after them.", "values": {"host_band_gap_eV": 4.56, "stable_charges": [2, 1, 0], "further_charges_may_be_stable": true, "transition_levels": [{"charges": "+2/+1", "above_valence_band_eV": 2.76, "below_conduction_band_eV": 1.8}, {"charges": "+1/0", "above_valence_band_eV": 3.04, "below_conduction_band_eV": 1.52}]}, "structure": {"cell": {"a": 4.707, "c": 9.241}, "sites": [["Mg", "4d", 0, 0.5, 0.25], ["Cd", "2a", 0, 0, 0], ["Zn", "2b", 0, 0, 0.5], ["O", "8i", 0.2304, 0.2304, 0.3649]], "relaxed_in": "r²SCAN", "starting_structure": "a calculated one from the Alexandria database"}, "ground_state": {"method": "r²SCAN", "program": "our DFT code", "energy_above_hull_meV_per_atom": 99, "magnetic_order": "none"}, "notes_on_the_results": {"notes": ["VASP then ran DD-RSH-CAM on three of the defect's structures and on the perfect cell, with the atoms held. Those are the states that were stable in r²SCAN or might become so, and the hybrid hasn't tested any other charge. The valence-band top is the perfect cell's highest level, moved by r²SCAN's step from its k-point to the true top, and the gap of 4.6 eV is DD-RSH-CAM's by our DFT code. DD-RSH-CAM's share of exact exchange falls from 100% at short range to 27% at long range, which is the inverse of the crystal's electronic permittivity, and is half way between at 0.4 Å.", "As the Fermi level rises through the gap, the defect's charge goes from +2 to +1, then 0. (+2/+1) lies 2.76 eV above the valence-band top and 1.80 eV below the conduction-band bottom. (+1/0) lies 3.04 eV above the valence-band top and 1.52 eV below the conduction-band bottom. No negative state was found to be stable in the gap.", "Counting from the valence-band top, the study from r²SCAN's energies, in HSE06's gap of 3.0 eV, has (+2/+1) at 1.53 eV; (+1/0) at 1.74 eV. That puts (+2/+1) 1.46 eV and (+1/0) 1.25 eV below HSE06's conduction-band bottom.", "At a charge of +2, its 2 nearest Mg (at first 1.98 Å away) move about 0.45 Å outwards, its nearest Zn (at first 1.98 Å away) moves about 0.45 Å outwards, and its nearest Cd (at first 2.19 Å away) moves about 0.35 Å outwards. At a charge of +1, with one unpaired electron and 33% of the atoms' spin on one Cd and one O, its 2 nearest Mg (at first 1.98 Å away) move about 0.25 Å outwards, its nearest Zn (at first 1.98 Å away) moves about 0.2 Å outwards, and its nearest Cd (at first 2.19 Å away) moves about 0.2 Å inwards. At a charge of 0, its 2 nearest Mg (at first 1.98 Å away) move about 0.1 Å outwards, its nearest Zn (at first 1.98 Å away) moves about 0.15 Å inwards, and its nearest Cd (at first 2.19 Å away) moves about 0.45 Å inwards.", "No run was made at a negative charge, since the search stops where PBEsol shows no level of the defect's own for more electrons, so such a state isn't ruled out."]}, "run_times": {"this_property": ["Our DFT code, r²SCAN DFPT permittivity and Born charges with their ground state (8 atoms, 128 k-points, further k-points of its own for the field's response): 32 s on 4 vCPUs (AMD EPYC).", "Our DFT code, RPA@r²SCAN dielectric matrix at one q-point with its ground state (8 atoms, 9 k-points, 919 empty bands, 150 eV screening cutoff): 16 s on 16 vCPUs (Intel Xeon).", "Our DFT code, DD-RSH-CAM single point (8 atoms, 5×5×5 k-mesh): 21 s on 16 vCPUs (Intel Xeon).", "Our DFT code, DD-RSH-CAM's screened stand-in single point with band energies (8 atoms, 5×5×5 k-mesh, bands at 1 k-point): 25 s on 16 vCPUs (Intel Xeon).", "Our DFT code, r²SCAN single point (8 atoms, 5×5×5 k-mesh): 4 s on 4 vCPUs (AMD EPYC 9R45).", "Our DFT code, HSE06 single point with band energies (8 atoms, 5×5×5 k-mesh, bands at 1 k-point): 26 s on 16 vCPUs (Intel Xeon).", "Our DFT code, r²SCAN single point with band energies (8 atoms, 6×6×6 k-mesh, bands at 4 k-points): 7 s on 4 vCPUs (Intel Xeon).", "Our DFT code, r²SCAN DFPT Γ-point phonons, permittivity and Born charges with their ground state (8 atoms, 128 k-points, further k-points of its own for the field's response): 39 s on 4 vCPUs (AMD EPYC).", "pydefect, finite-size charge corrections, 8 runs: 2 to 3 s each on 4 vCPUs (AMD EPYC), summing to 18 s.", "Its runs, timed or not, include those on the perfect crystal, and the semilocal search for the defect's structures."]}}